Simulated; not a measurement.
{"formula": "La5Ir2Ge5", "space_group": "C2/m", "property": "orbital make-up of the electronic states", "method": {"name": "r²SCAN, with Löwdin's projections of the states", "program": "our DFT code", "known_error": "In our tests on 61 crystals, our DFT code and VASP agreed within 0.05 eV on a centre and 1 point on a share nine times in ten, but another choice of orbitals often changes a share by 10 to 60% of itself, and typically moves a centre by 0.1 eV, or by 0.3 for an early metal's d and 0.7 for a metal's p."}, "notes": ["Our DFT code projects the states on free atoms' orbitals, made orthogonal by Löwdin's method, and our own script averages over energy, so counts and shares are approximate.", "A shell's centre is the mean energy of the middle 80% of its filled states, over all its element's atoms, and its marks are the means around their 10% and 90% points. Its count includes its share of the bonds, so a formally empty shell has one too.", "Energies are from the Fermi level, and states are counted down to −12 eV, or −17 for La 5d, Ge 4s and Ge 4p. A shell may have gaps between its marks, so its centre is a mean and needn't be a level. Weight in a distant band can pull a mark far out, and the centre too.", "Densities of states are of both spins, and are converged to about 5%, except beside narrow peaks and in dips. Those at the Fermi level are averaged over about 0.1 eV, so beside a steep edge they take in its tail.", "The rest of the states lies in shells that aren't named, such as most elements' outer s, or in no orbital, as between the atoms. Most metals' empty p shells aren't projected on, so their neighbours' counts and shares take in part of that weight.", "The d shell of La is wide enough to take in part of the neighbours' states, so its weight in the filled states and at the Fermi level can be too high.", "The f shell of La is empty in the free atom, so its count is mixed in from other states, and its weight in the filled states and at the Fermi level depends much on the projection.", "These states are calculated without spin–orbit coupling, which would split Ir 5d."], "values": {"filled_shells": {"La 5d": {"electrons_per_atom": 2.0, "centre_eV": -2.29, "lower_mark_eV": -7.2, "upper_mark_eV": -0.4}, "La 4f": {"electrons_per_atom": 0.2, "centre_eV": -1.43, "lower_mark_eV": -4.3, "upper_mark_eV": -0.2}, "Ir 5d": {"electrons_per_atom": 8.0, "centre_eV": -2.64, "lower_mark_eV": -4.0, "upper_mark_eV": -0.9}, "Ge 4s": {"electrons_per_atom": 1.4, "centre_eV": -8.29, "lower_mark_eV": -9.6, "upper_mark_eV": -4.9}, "Ge 4p": {"electrons_per_atom": 2.9, "centre_eV": -2.16, "lower_mark_eV": -4.9, "upper_mark_eV": -0.4}}, "states_at_the_fermi_level_per_eV_per_atom": 0.51, "mean_states_per_eV_per_atom_in_ranges_from_the_fermi_level": {"−1.5 to 0 eV": 0.78, "−0.3 to 0 eV": 0.69, "0 to 0.3 eV": 0.62, "0 to 1.5 eV": 0.59}, "shares_at_the_fermi_level_percent": {"La 5d": 42, "Ge 4p": 31, "Ir 5d": 14, "La 4f": 6, "Ge 4s": 2, "the rest": 6}, "states_at_the_fermi_level_per_eV_per_atom_of_its_element": {"La 5d": 0.51, "La 4f": 0.072, "Ir 5d": 0.41, "Ge 4s": 0.023, "Ge 4p": 0.37}}, "structure": {"cell": {"a": 15.628, "b": 4.296, "c": 11.43, "beta": 128.38}, "sites": [["La", "2a", 0, 0, 0], ["La", "4i", 0.3009, 0, 0.4119], ["La", "4i", 0.3778, 0, 0.1863], ["Ir", "4i", 0.3843, 0, 0.7294], ["Ge", "2c", 0, 0, 0.5], ["Ge", "4i", 0.0557, 0, 0.3157], ["Ge", "4i", 0.3015, 0, 0.859]], "relaxed_in": "r²SCAN", "starting_structure": "a calculated one from the Alexandria database"}, "ground_state": {"method": "r²SCAN", "program": "our DFT code", "energy_above_hull_meV_per_atom": 84, "magnetic_order": "none"}, "notes_on_the_results": {"notes": ["Within 1.5 eV of the Fermi level the density of states, per eV and atom and averaged over about 0.1 eV, is highest (0.94) at −0.55 eV. It stays above half of that from −2.03 to +1.13 eV, which reaches beyond those 1.5 eV. Within 1.5 eV of the Fermi level it is lowest (0.45) at +1.20 eV."]}, "run_times": {"this_property": ["Our DFT code, r²SCAN single point with density of states (12 atoms, 9×9×9 k-mesh, 16×16×16 k-mesh for the density of states): 5.6 min on 16 vCPUs (Intel Xeon)."]}}